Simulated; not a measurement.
{"formula": "Y6PtSe4", "space_group": "Cmcm", "property": "relaxed structure and formation energy", "method": {"name": "r²SCAN", "program": "dft", "known_error": "On compounds other than oxides and halides in our tests, it missed measured formation enthalpies by 0.06 eV per atom and volumes by 1.6% on average. Its competing phases and elements may have used any of our builds. Put on one zero, their energies agreed within 0.13 meV per atom in nine of ten, but about one magnetic run in fifty ended in another state."}, "notes": ["A learned potential took the relaxation's first steps, and DFT finished it. No distortion of lower symmetry was looked for, except any that an order of spins or orbitals brings, so the crystal may be unstable against one.", "The values with spin–orbit coupling rest on a further run, with no atom moved. All the others leave it out.", "The hull is built from a list of measured and predicted phases of these elements, in the same method. Most of those were relaxed by a learned potential and then loosely by DFT, which in a few left the potential's cell as it was.", "In our tests the cohesive energies of 22 transition metals missed by 0.4 eV per atom on average, and a compound carries its elements' errors in proportion.", "The states at the Fermi level are averaged over about 0.1 eV.", "A label such as Y1 counts that element's sites, in the structure's order.", "The formation energy is relative to hcp Y (ferromagnetic in r²SCAN, unlike the real metal; the moments lower that metal by about 40 meV per Y atom), fcc Pt and trigonal Se.", "Our list of phases has no other structure of this formula, so none was compared."], "structure": {"cell": {"a": 3.959, "b": 13.34, "c": 20.759}, "sites": [["Y", "4a", 0, 0, 0], ["Y", "4c", 0, 0.1758, 0.25], ["Y", "8f", 0, 0.2719, 0.595], ["Y", "8f", 0, 0.4363, 0.1694], ["Pt", "4c", 0, 0.8315, 0.25], ["Se", "8f", 0, 0.082, 0.1249], ["Se", "8f", 0, 0.3575, 0.0379]], "relaxed_in": "r²SCAN", "before_relaxation": {"source": "a guess, made by putting other elements into another crystal's structure, and relaxing or resizing it with learned potentials", "space_group": "Cmcm", "cell": {"a": 3.96, "b": 13.346, "c": 20.744}, "sites": [["Y", "4a", 0, 0, 0], ["Y", "4c", 0, 0.175, 0.25], ["Y", "8f", 0, 0.2714, 0.5957], ["Y", "8f", 0, 0.4365, 0.1693], ["Pt", "4c", 0, 0.83, 0.25], ["Se", "8f", 0, 0.0824, 0.1247], ["Se", "8f", 0, 0.3574, 0.0375]]}}, "values": {"formation_energy_eV_per_atom": -1.741, "energy_above_hull_meV_per_atom": 18, "cohesive_energy_eV_per_atom": 5.42, "band_gap_eV": 0.0, "states_at_fermi_level_per_eV_per_atom": 0.41, "unenhanced_sommerfeld_coefficient_mJ_per_K2_per_mol_of_atoms": 0.96, "density_g_per_cm3": 6.33, "volume_Å3_per_atom": 24.92, "magnetic_order": "none", "formation_energy_with_spin_orbit_eV_per_atom": -1.738, "band_gap_with_spin_orbit_eV": 0.0, "states_at_fermi_level_with_spin_orbit_per_eV_per_atom": 0.41, "dimensions_of_bonding": 3, "is_polar": false, "nearest_neighbours_Å": {"Y–Se": 2.81, "Y–Pt": 2.87}, "neighbours": {"Y1": "6 Se (2 at 2.81 and 4 at 2.85 Å) [YSe₆ octahedron]", "Y2": "2 Pt at 2.87 Å and 2 Se at 2.88 Å", "Y3": "5 Se (2 at 2.85, 2 at 2.88 and 1 at 2.98 Å) and 1 Pt at 3.50 Å [YSe₅ square pyramid]", "Y4": "3 Se (2 at 2.92 and 1 at 2.93 Å), 2 Pt at 2.95 Å and 1 Y at 3.35 Å", "Pt": "8 Y (2 at 2.87, 4 at 2.95 and 2 at 3.50 Å)", "Se1 and Se2": "6 Y at 2.81 to 2.98 Å"}, "shortest_distances_of_other_pairs_Å": {"Pt–Pt": 3.96}, "lowest_mixture_of_other_formulas": [{"formula": "Y6PtSe5", "space_group": "C2/m", "share_of_atoms": 0.873, "formation_energy_eV_per_atom": -1.953, "structure_is_from": "Alexandria"}, {"formula": "Y3Pt", "space_group": "Pnma", "share_of_atoms": 0.073, "formation_energy_eV_per_atom": -0.756, "structure_is_from": "the Materials Project"}, {"formula": "Y", "share_of_atoms": 0.054}], "energy_above_that_mixture_meV_per_atom": 18}, "notes_on_the_results": {"notes": ["Through its 2 to 6 Se, each Y shares edges with 0 to 12 Y, and corners with 6 to 10 Y (Y–Se–Y 80 to 179°). That count leaves out Pt.", "The relaxed crystal is itself among the listed phases, one built by analogy with a form of Er₆PtSe₄.", "No lower state came from starting with parallel or opposed spins."]}, "run_times": {"relaxation_and_ground_state": ["The learned potential PET-MAD, first guess at the structure, which DFT may not use (22 atoms): 8 s on 4 vCPUs (AMD EPYC).", "r²SCAN single point (22 atoms, 24 k-points, spin-polarised): 87 s on 4 vCPUs (Intel Xeon).", "r²SCAN single point, 11 runs: from 9 s (22 atoms, 96 k-points, light settings) to 91 s (44 atoms, 48 k-points, spin-polarised, light settings) on 16 vCPUs, summing to 8.9 min.", "r²SCAN relaxation (22 atoms, 80 k-points, 4 steps): 21 s on 16 vCPUs (Intel Xeon).", "r²SCAN single point with band energies (22 atoms, 80 k-points, bands at 112 k-points): 50 s on 16 vCPUs (Intel Xeon).", "r²SCAN single point with density of states (22 atoms, 54 k-points, 432-point k-mesh for the density of states): 29 s on 16 vCPUs (Intel Xeon).", "r²SCAN+SOC single point with density of states (22 atoms, 54 k-points, 432-point k-mesh for the density of states): 62 s on 16 vCPUs (AMD EPYC).", "Together these used 3.2 vCPU-hours."]}}